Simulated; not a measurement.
{"formula": "PbBiPuO6", "space_group": "P-31c", "property": "effective masses", "method": {"name": "r²SCAN without spin–orbit coupling or phonons, as the bare bands' conductivity masses, averaged over each edge's carriers at 300 K", "program": "The DFT code and BoltzTraP2 26.3.1", "known_error": "We have no test on magnets or on bands as narrow as its electrons', whose masses depend strongly on the functional, and whose real carriers often hop as small polarons."}, "notes": ["A carrier's mass is the harmonic mean over directions.", "The distance to the next band is the least at one k-point, among the states within 0.1 eV of the edge.", "The masses are averaged over magnetic domains.", "The moments are held in their order, which a real crystal may have lost at 300 K. Another order, even of nearly the same energy, can halve or double a heavy mass.", "In reality an actinide's 5f bands are much changed by spin–orbit coupling and by correlation, which are left out, so the figures for any edge that is made of them are only a rough guide.", "The remaining notes are on the crystal's structure and ground state.", "A partly filled 5f shell has several states in r²SCAN, and a calculation can end in one that is up to 0.1 eV per atom above the lowest, with another gap and another ranking of the magnetic orders.", "r²SCAN puts the filled 5f levels of plutonium too high and the empty ones too low, so the real gap may be much wider than r²SCAN's, as it was by 1.5 to 2 eV in our tests of three dioxides.", "With spin–orbit coupling a gap in r²SCAN is usually too narrow, so it needn't be nearer the real one than the gap without.", "r²SCAN can choose the wrong magnetic order, or give one to a crystal that really has none."], "caution": "The crystal's structure or ground state is in some doubt; see the notes after the results.", "values": {"electron_mass_mₑ": 18, "electron_masses_by_direction_mₑ": {"in the ab plane": 15, "along c": 31}, "electron_density_of_states_mass_mₑ": 16, "effective_density_of_conduction_states_at_300_K_per_cm3": 1.6e+21, "distance_to_the_next_conduction_band_of_its_spin_eV": 0.0, "hole_mass_mₑ": 2.8, "hole_masses_by_direction_mₑ": {"in the ab plane": 4.8, "along c": 1.6}, "hole_density_of_states_mass_mₑ": 4.4, "effective_density_of_valence_states_at_300_K_per_cm3": 2.3e+20, "distance_to_the_next_valence_band_of_its_spin_eV": 0.0}, "structure": {"cell": {"a": 5.888, "c": 9.85}, "sites": [["Pb", "2b", 0, 0, 0], ["Bi", "2c", "1/3", "2/3", 0.25], ["Pu", "2d", "2/3", "1/3", 0.25], ["O", "12i", 0.042, 0.3853, 0.6386]], "relaxed_in": "r²SCAN", "starting_structure": "a calculated one from the Alexandria database"}, "ground_state": {"method": "r²SCAN", "program": "dft", "energy_above_hull_meV_per_atom": 92, "magnetic_order": "antiferromagnetic"}, "notes_on_the_results": {"notes": ["The magnetic cell is twice as large as the crystal's primitive cell. That folds the bands, so the next band can be the same one, brought from another wavevector.", "The remaining notes are on the crystal's structure and ground state.", "The ground state's moments on plutonium are the spins alone, without the orbital moments that spin–orbit coupling brings. The real moments on plutonium, and their order, may be quite different, or they may vanish.", "The ground state's band edges weren't searched for again with spin–orbit coupling, so its gap with that may be too wide."]}, "run_times": {"this_property": ["r²SCAN single point with band energies, 10 runs (36 atoms, 96 k-points, spin-polarised): from 1.9 min (bands at 5 k-points) to 12 min (bands at 160 k-points) on 16 vCPUs, summing to 70 min.", "BoltzTraP2, band interpolation and Boltzmann transport (36 atoms, 38 bands, 484 irreducible k-points): 21 s on 4 vCPUs (AMD EPYC).", "Together these used 19 vCPU-hours."]}}